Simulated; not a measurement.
{"formula": "ZrNbIn2", "space_group": "P4/mmm", "property": "electric field gradients and quadrupole couplings", "method": {"name": "r²SCAN", "program": "dft", "known_error": "In our tests on 74 crystals, 83 quadrupole couplings of various elements lay typically 10% from the measured ones, and within 25% four times in five, though small ones can be far off."}, "notes": ["The gradients are for atoms at rest. Vzz is the tensor's principal value of largest size. A coupling is the size of eQVzz/h, for the isotope's tabulated quadrupole moment Q (Stone, IAEA, INDC(NDS)-0833, 2021).", "Spin–orbit coupling is left out, which can move the gradients at and beside In. In our tests it moved some heavy elements' by next to nothing, and Bi's in Bi₂Se₃ by over half."], "caution": "Some of these results are doubtful; see the notes after them.", "structure": {"cell": {"a": 4.276, "c": 4.508}, "sites": [["Zr", "1a", 0, 0, 0], ["Nb", "1c", 0.5, 0.5, 0], ["In", "2e", 0, 0.5, 0.5]], "relaxed_in": "r²SCAN", "starting_structure": "a calculated one from the Alexandria database"}, "values": {"sites": {"Zr": {"Vzz_1e21_V_per_m2": 6.61, "asymmetry": 0.0, "isotope": "91Zr", "quadrupole_coupling_size_MHz": 28.1, "highest_NQR_line_MHz": 8.43}, "Nb": {"Vzz_1e21_V_per_m2": 5.54, "asymmetry": 0.0, "isotope": "93Nb", "quadrupole_coupling_size_MHz": 42.9, "highest_NQR_line_MHz": 7.14}, "In": {"Vzz_1e21_V_per_m2": -14.2, "asymmetry": 0.09, "Vzz_axis": "along c", "isotope": "115In", "quadrupole_coupling_size_MHz": 265, "highest_NQR_line_MHz": 44.2}}}, "ground_state": {"method": "r²SCAN", "program": "dft", "energy_above_hull_meV_per_atom": 66, "magnetic_order": "none"}, "notes_on_the_results": {"notes": ["By Löwdin's projections, In's p orbital along the axis of Vzz holds 0.94 electrons, and the two across it 0.71 each on average. These counts move charge from anions to cations, so they compare only between sites with like neighbours, and to about 0.03 electron. In our tests such counts followed large changes of a gradient, but not always those of about 10%.", "At Zr and Nb, a coarser mesh of k-points may change the gradient by up to a quarter, or by 0.04 × 10²¹ V/m² where it is small."]}, "run_times": {"this_property": ["r²SCAN single point with electric field gradients (4 atoms, 12,274 k-points): 16 s on 16 vCPUs (Intel Xeon).", "r²SCAN single point with electric field gradients (4 atoms, 4,704 k-points): 30 s on 4 vCPUs (Intel Xeon).", "r²SCAN single point (4 atoms, 2,420 k-points): 22 s on 4 vCPUs (Intel Xeon).", "Together these used 7.7 vCPU-minutes."]}}